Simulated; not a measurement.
{"formula": "W6Ni6C", "space_group": "Fd-3m", "property": "electron–phonon coupling and superconductivity", "method": {"name": "Harmonic phonons and their coupling to the electrons by linear response in r²SCAN, without spin–orbit coupling, and then the isotropic Eliashberg equations, with an assumed μ* of 0.13, the conventional value (arXiv:cond-mat/9604124), which we take at the phonons' root mean square energy", "program": "dft", "known_error": "In our tests on 39 superconductors it gave 0.3 to 5.5 times the measured transition temperature, and typically 1.3 times, on 20 its λ was typically 1.5 times the value inferred from experiment, and a few metals that hardly superconduct, or don't, got transitions of up to 12 K."}, "notes": ["The mesh of phonons stands for a supercell 15 Å wide. The electrons' smearing of 0.4 eV, with which the phonons were calculated, can hide a weak charge-density wave. For the sums over the Fermi surface, the phonons and their coupling were interpolated onto a much denser mesh.", "Spin–orbit coupling is left out, which may matter with W.", "A transition temperature of zero means that none was found down to 0.1 K."], "structure": {"origin_choice": 2, "cell": {"a": 10.839}, "sites": [["W", "48f", 0.4246, 0.125, 0.125], ["Ni", "16c", 0, 0, 0], ["Ni", "32e", 0.2085, 0.2085, 0.2085], ["C", "8b", 0.375, 0.375, 0.375]], "relaxed_in": "r²SCAN", "starting_structure": "a calculated one from the Materials Project"}, "values": {"electron_phonon_coupling_lambda": 0.34, "lambda_by_the_element_that_moves": {"W": 0.2, "Ni": 0.13, "C": 0.01}, "three_lowest_branches_share_of_lambda_percent": 3, "most_strongly_coupled_share_of_the_zone_that_gives_half_of_lambda_percent": 48, "superconducting_temperature_K": 0.0, "superconducting_temperature_at_other_mu_star_K": {"0.10": 0.29, "0.16": 0}, "superconducting_temperature_anisotropic_K": 0.0, "sommerfeld_coefficient_with_phonon_enhancement_mJ_per_K2_per_mol_of_formula_units": 33, "states_of_both_spins_at_fermi_level_per_eV_per_atom": 0.79, "plasma_energy_eV": 2.3, "root_mean_square_fermi_speed_1e6_m_per_s": 0.17, "coupling_weighted_logarithmic_mean_phonon_energy_meV": 20, "coupling_weighted_root_mean_square_phonon_energy_meV": 25, "lambda_times_mean_square_phonon_energy_meV2": 200, "phonon_energy_below_which_half_of_lambda_lies_meV": 18, "highest_phonon_energy_meV": 74}, "ground_state": {"method": "r²SCAN", "program": "dft", "energy_above_hull_meV_per_atom": 3, "magnetic_order": "none"}, "notes_on_the_results": {"notes": ["With an eighth of the points on the mesh for the Fermi surface, λ comes out within 1%. The density of states on the mesh for the Fermi surface is 7% below the converged one, so λ is probably about as much too low. The figure that is given for the states at the Fermi level is the converged one, and not the mesh's. There were 2 runs, in which the phonons' mesh, the k-points and the Fermi surface's mesh stood for supercells of the following widths. At 15, 31 and 92 Å, the Fermi surface wasn't well resolved, and λ was 0.34. The run at 15, 31 and 123 Å gave this result. The phonons' own mesh wasn't refined."]}, "run_times": {"this_property": ["r²SCAN single point (26 atoms, 3×3×3 k-mesh): 11 s on 4 vCPUs (Intel Xeon).", "r²SCAN single point (26 atoms, 7×7×7 k-mesh): 15 s on 16 vCPUs (Intel Xeon).", "r²SCAN relaxation (26 atoms, 5×5×5 k-mesh, 3 steps): 12 s on 16 vCPUs (Intel Xeon).", "r²SCAN DFPT electron–phonon coupling with its ground state, Boltzmann resistivity and Eliashberg equations, 2 runs (26 atoms, 4×4×4 k-mesh, 2×2×2 q-mesh): 43 min (12×12×12 fine k- and q-mesh) and 47 min (16×16×16 fine k- and q-mesh) on 60 vCPUs (Intel Xeon).", "Together these used 90 vCPU-hours."]}}